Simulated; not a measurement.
{"formula": "ErAc2ScO6", "space_group": "P2_1/c", "property": "refractive index and optical absorption", "method": {"name": "r²SCAN by independent particles, moved to HSE06's gap, without excitons, local fields, phonons or spin–orbit coupling", "program": "our DFT code", "known_error": "We have no test with 4f electrons held in the core, and in our tests on 54 other crystals with direct gaps over 1.2 eV, it missed the refractive index measured below the gap by 3% on average."}, "notes": ["The 4f electrons of Er are held in the core, so every transition from or to them is missing, and the real crystal can absorb light below these onsets.", "The onsets share the error of HSE06's gap. In our tests on 19 crystals other than halides to which it gave over 6 eV, HSE06 missed the measured gap, mostly an edge of absorption, by 0.65 eV on average, and was usually too narrow.", "The remaining notes are on the crystal's structure and ground state.", "Er is calculated as trivalent, with its 4f electrons held in the core, so their moment and levels are left out. Its PAW file is pslibrary's, regenerated with an added f projector that was set by agreement with VASP.", "The gap in r²SCAN is usually too narrow, but the 4f levels that are left out, above all Pr's and Tb's, can really lie inside a wide gap, and make the real one narrower still.", "The ground state's values with spin–orbit coupling are our DFT code's without it, plus the changes that VASP finds in r²SCAN, since our DFT code can't add it with our PAW files that hold 4f electrons in the core."], "caution": "Some of these results are doubtful; see the notes after them.", "values": {"refractive_index_at_long_wavelengths": 2.0, "electronic_permittivity": 4.0, "refractive_index_at_589_nm": 2.03, "refractive_index_at_589_nm_by_polarisation": {"perpendicular to the ab plane": 2.02, "along b": 2.03, "along a": 2.04}, "birefringence_at_long_wavelengths": 0.023, "birefringence_at_589_nm": 0.025, "abbe_number": 46, "onset_of_direct_absorption_at_1_per_μm_eV": 6.34, "onset_above_band_gap_eV": 0.22, "onset_of_direct_absorption_at_10_per_μm_eV": 6.62, "direct_absorption_at_589_nm_per_μm": 0, "efficiency_of_an_ideal_solar_cell_0.5_μm_thick_by_direct_absorption_percent": 0.0}, "structure": {"cell": {"a": 5.893, "b": 5.985, "c": 10.226, "beta": 124.99}, "sites": [["Er", "2a", 0, 0, 0], ["Sc", "2d", 0.5, 0, 0.5], ["Ac", "4e", 0.2602, 0.0405, 0.7501], ["O", "4e", 0.1622, 0.0313, 0.2564], ["O", "4e", 0.2637, 0.7015, 0.0499], ["O", "4e", 0.3507, 0.2124, 0.0512]], "relaxed_in": "r²SCAN", "starting_structure": "a calculated one from the Alexandria database"}, "ground_state": {"method": "r²SCAN", "program": "our DFT code", "energy_above_hull_meV_per_atom": 10, "magnetic_order_without_4f_moments": "none"}, "notes_on_the_results": {"notes": ["Every transition is moved up by 1.16 eV, which makes the least direct gap 6.12 eV, as in HSE06. That is also its band gap.", "The transition across r²SCAN's least direct gap, at Γ, is weak: its Kane energy 2|p|²/m is 0.08 eV, as a mean over polarisations. The first transition at that point whose mean Kane energy is 1 eV or more lies 0.43 eV higher.", "Some polarisation reaches 1 per μm at 6.26 eV, and at 6.41 eV all of them do, a spread of 0.15 eV. The first polarisation lies along b and the last at 21° from a, 90° apart.", "Up to 13 eV, the mean ε₂, smoothed by 0.1 eV, has a peak of 6.9 at 9.0 eV.", "Spin–orbit coupling, which is left out, narrows the least direct gap by an estimated 0.06 eV, and may move the onsets by as much."]}, "run_times": {"this_property": ["Our DFT code, HSE06 single point with band energies (20 atoms, 24 k-points, bands at 6 k-points): 6.8 min on 32 vCPUs (Intel Xeon).", "Our DFT code, r²SCAN single point with independent-particle optics, 2 runs (20 atoms, 60 k-points): 49 s (1 k-point for the optics, 107 empty bands) and 14 min (131 empty bands, k·p interpolation between the k-points) on 4 vCPUs (Intel Xeon).", "Together these used 4.6 vCPU-hours."]}}